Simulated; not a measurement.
{"material": "Sr(111) on YB₂(10−11) (aluminium diboride structure)", "family": "metal films on borides", "design": {"metal": "Sr(111)", "substrate": "YB2(10-11)"}, "interface": "Sr(111) on YB₂(10−11) (aluminium diboride structure)", "metal_structure": "fcc", "model": "A clean film on a clean face, at 0 K. It is strained to a common cell with at least six of its atoms to a layer, and never to a smaller one or a multiple of that, even where the two lattices match, so it usually meets the face at many different sites. The work of adhesion is the work to part them, or twice the metal's surface energy if that is less. The contact angle follows from it by the Young–Dupré equation.", "method": "r²SCAN+rVV10 with PAW at 450 eV, in the DFT code. The learned potential PET-MAD searched for the face's reconstruction and the film's placing, and DFT relaxed the lowest that it found, with the ceramic's lower half held and the film's outer layers rigid. There is no dipole correction. Each material's crystal and surface energy, and an insulator's band edges, were calculated once beforehand, and aren't among this design's timed runs.", "check_against_measurements": {"summary": "The work of adhesion was compared with published wetting, mostly read at second hand (Samsonov 1973, Passerone 2006 and 2007, and others). Nearly all is of liquid drops, whose works were divided by 0.78, the median ratio of the liquids' measured tensions to the calculated surface energies. On 18 pairs, changes were 1.21 J/m² off, against 1.36 for predicting none. All 18 were calculated to wet fully, though 13 were measured at over 90°, perhaps on oxidised faces. Each value is then twice the metal's surface energy, whatever the substrate. With one disputed pair, Cu on TiB₂, the method is no better than predicting no change. The height is unchecked. Those pairs are all on TiB₂, ZrB₂ and HfB₂, so the other borides are unchecked, as are films of Sb, Bi and compounds.", "properties": {"work of adhesion": {"bar": "missed, with an error in a change of 1.21 J/m² where at most 0.45 was allowed, and 55% of signs right where 80% were needed", "least_change_taken_as_resolved": "1.3 J/m²"}}}, "caution": "Some of these results are doubtful; see the notes after them.", "work_of_adhesion_J_per_m2": 0.86, "work_to_part_J_per_m2": 1.4, "work_to_part_before_sides_relax_J_per_m2": 1.76, "work_to_part_by_PET_MAD_J_per_m2": 1.28, "given_back_as_sides_relax_J_per_m2": {"film": 0.28, "ceramic": 0.08}, "contact_angle_degrees": 0, "metal_surface_energy_J_per_m2": 0.43, "ceramic_surface_energy_mean_of_both_faces_J_per_m2": 2.04, "first_layer_above_highest_ceramic_atom_angstrom": 2.65, "first_layer_to_nearest_ceramic_atom": {"Sr–B": {"least_angstrom": 2.83, "mean_angstrom": 3.12, "film_atoms": 9, "film_atoms_near_the_least": 7, "near_means_within_angstrom": 0.35}, "Sr–Y": {"least_angstrom": 3.3, "mean_angstrom": 3.54, "film_atoms": 9, "film_atoms_near_the_least": 8, "near_means_within_angstrom": 0.35}}, "in_the_top_angstrom_of_a_cell_of_the_bare_face": "1 Y and 2 B", "area_angstrom2": 142.3, "film_principal_strains": [0.0259, -0.033], "angle_as_laid_between_film_shortest_in_plane_bond_and_face_shortest_repeat_degrees": 22.6, "k_mesh": [2, 2, 1], "crystals": ["YB₂ is indexed in P6/mmm, with a = 3.294 Å, c = 3.857 Å, as DFT relaxed it. It started from the Crystallography Open Database's entry 1510853, which PET-MAD relaxed first."], "structure_relaxed_by_PET_MAD": {"cell_angstrom": [[-11.215, -3.116, 0.0], [0.793, -12.464, 0.0], [0.0, 0.0, 31.53]], "elements": ["B", "B", "B", "B", "B", "B", "B", "B", "B", "Y", "Y", "Y", "Y", "Y", "Y", "Y", "Y", "Y", "B", "B", "B", "B", "B", "B", "B", "B", "B", "B", "B", "B", "B", "B", "B", "B", "B", "B", "Y", "Y", "Y", "Y", "Y", "Y", "Y", "Y", "Y", "B", "B", "B", "B", "B", "B", "B", "B", "B", "B", "B", "B", "B", "B", "B", "B", "B", "B", "Y", "Y", "Y", "Y", "Y", "Y", "Y", "Y", "Y", "B", "B", "B", "B", "B", "B", "B", "B", "B", "B", "B", "B", "B", "B", "B", "B", "B", "B", "Y", "Y", "Y", "Y", "Y", "Y", "Y", "Y", "Y", "B", "B", "B", "B", "B", "B", "B", "B", "B", "Sr", "Sr", "Sr", "Sr", "Sr", "Sr", "Sr", "Sr", "Sr", "Sr", "Sr", "Sr", "Sr", "Sr", "Sr", "Sr", "Sr", "Sr", "Sr", "Sr", "Sr", "Sr", "Sr", "Sr", "Sr", "Sr", "Sr", "Sr", "Sr", "Sr", "Sr", "Sr", "Sr", "Sr", "Sr", "Sr"], "positions_angstrom": [[-7.639, -9.57, 5.525], [-1.496, -6.454, 5.525], [-6.569, -6.454, 5.525], [-0.427, -3.338, 5.525], [-5.499, -3.338, 5.525], [-10.572, -3.338, 5.525], [-3.636, -12.686, 5.525], [-8.709, -12.686, 5.525], [-2.566, -9.57, 5.525], [-5.105, -10.44, 5.5], [-10.178, -10.44, 5.5], [-4.035, -7.324, 5.5], [-9.108, -7.324, 5.5], [-2.966, -4.208, 5.5], [-8.038, -4.208, 5.5], [-1.896, -1.092, 5.5], [-6.175, -13.556, 5.5], [-0.033, -10.44, 5.5], [-7.65, -11.308, 6.014], [-1.508, -8.192, 6.014], [-6.58, -8.192, 6.014], [-0.438, -5.076, 6.014], [-5.51, -5.076, 6.014], [-10.583, -5.076, 6.014], [-4.441, -1.96, 6.014], [-8.72, -14.424, 6.014], [-2.578, -11.308, 6.014], [-6.485, -11.708, 7.512], [-0.342, -8.592, 7.512], [-5.415, -8.592, 7.512], [-10.487, -8.592, 7.512], [-4.345, -5.476, 7.512], [-9.418, -5.476, 7.512], [-3.275, -2.36, 7.512], [-8.348, -2.36, 7.512], [-1.412, -11.708, 7.512], [-8.023, -9.438, 7.958], [-1.88, -6.322, 7.958], [-6.953, -6.322, 7.958], [-0.81, -3.206, 7.958], [-5.883, -3.206, 7.958], [-10.956, -3.206, 7.958], [-4.02, -12.554, 7.958], [-9.092, -12.554, 7.958], [-2.95, -9.438, 7.958], [-5.469, -10.314, 8.277], [-10.542, -10.314, 8.277], [-4.399, -7.198, 8.277], [-9.472, -7.198, 8.277], [-3.33, -4.082, 8.277], [-8.402, -4.082, 8.277], [-2.26, -0.966, 8.277], [-6.539, -13.43, 8.277], [-0.397, -10.314, 8.277], [-4.403, -10.679, 9.872], [-9.464, -10.686, 9.875], [-3.333, -7.564, 9.868], [-8.39, -7.569, 9.884], [-2.26, -4.447, 9.855], [-7.326, -4.448, 9.888], [-1.189, -1.332, 9.867], [-5.468, -13.797, 9.891], [0.673, -10.686, 9.877], [-6.925, -11.566, 10.205], [-0.767, -8.444, 10.162], [-5.856, -8.437, 10.209], [0.309, -5.329, 10.166], [-4.786, -5.322, 10.196], [-9.838, -5.333, 10.165], [-3.715, -2.202, 10.205], [-7.987, -14.681, 10.206], [-1.852, -11.556, 10.188], [-4.42, -12.42, 10.623], [-9.493, -12.428, 10.619], [-3.353, -9.29, 10.608], [-8.417, -9.299, 10.62], [-2.286, -6.186, 10.599], [-7.344, -6.188, 10.63], [-1.213, -3.063, 10.596], [-6.283, -3.061, 10.632], [0.645, -12.421, 10.609], [-7.301, -9.692, 12.181], [-1.127, -6.58, 12.116], [-6.237, -6.569, 12.18], [-0.054, -3.469, 12.104], [-5.15, -3.445, 12.169], [-10.237, -3.474, 12.179], [-3.3, -12.79, 12.188], [-8.396, -12.808, 12.191], [-2.223, -9.674, 12.166], [-4.721, -10.545, 12.553], [-9.842, -10.563, 12.585], [-3.67, -7.417, 12.572], [-8.773, -7.432, 12.652], [-2.576, -4.345, 12.495], [-7.69, -4.322, 12.616], [-1.537, -1.244, 12.573], [-5.827, -13.655, 12.642], [0.274, -10.59, 12.573], [-7.354, -11.43, 12.739], [-1.152, -8.298, 12.648], [-6.261, -8.305, 12.767], [-0.086, -5.196, 12.664], [-5.163, -5.159, 12.742], [-10.245, -5.211, 12.643], [-4.102, -2.078, 12.77], [-8.406, -14.557, 12.742], [-2.246, -11.401, 12.709], [-3.207, -3.957, 15.656], [-10.399, -4.558, 15.319], [-6.759, -2.73, 15.983], [-1.958, -8.962, 15.221], [-10.919, -8.692, 15.458], [-5.988, -6.565, 15.159], [-2.934, -12.636, 15.169], [-8.924, -13.028, 15.206], [-6.771, -10.075, 15.204], [-5.014, -4.895, 19.156], [-1.319, -2.481, 18.97], [-8.939, -3.127, 19.212], [-4.625, -9.053, 18.841], [-1.104, -6.628, 19.097], [-8.58, -7.25, 18.802], [-4.412, -13.177, 19.095], [-0.7, -10.812, 18.854], [-8.337, -11.412, 19.002], [-7.296, -5.222, 22.528], [-3.646, -2.798, 22.528], [0.004, -0.375, 22.528], [-7.032, -9.376, 22.528], [-3.382, -6.953, 22.528], [0.268, -4.529, 22.528], [-6.768, -13.531, 22.528], [-3.117, -11.107, 22.528], [0.533, -8.684, 22.528], [-2.253, -4.76, 26.03], [-9.818, -5.453, 26.03], [-6.168, -3.029, 26.03], [-1.989, -8.915, 26.03], [-9.554, -9.607, 26.03], [-5.903, -7.184, 26.03], [-1.724, -13.069, 26.03], [-9.289, -13.762, 26.03], [-5.639, -11.338, 26.03]]}, "structure_relaxed_by_DFT": {"cell_angstrom": [[-11.215, -3.116, 0.0], [0.793, -12.464, 0.0], [0.0, 0.0, 31.53]], "elements": ["B", "B", "B", "B", "B", "B", "B", "B", "B", "Y", "Y", "Y", "Y", "Y", "Y", "Y", "Y", "Y", "B", "B", "B", "B", "B", "B", "B", "B", "B", "B", "B", "B", "B", "B", "B", "B", "B", "B", "Y", "Y", "Y", "Y", "Y", "Y", "Y", "Y", "Y", "B", "B", "B", "B", "B", "B", "B", "B", "B", "B", "B", "B", "B", "B", "B", "B", "B", "B", "Y", "Y", "Y", "Y", "Y", "Y", "Y", "Y", "Y", "B", "B", "B", "B", "B", "B", "B", "B", "B", "B", "B", "B", "B", "B", "B", "B", "B", "B", "Y", "Y", "Y", "Y", "Y", "Y", "Y", "Y", "Y", "B", "B", "B", "B", "B", "B", "B", "B", "B", "Sr", "Sr", "Sr", "Sr", "Sr", "Sr", "Sr", "Sr", "Sr", "Sr", "Sr", "Sr", "Sr", "Sr", "Sr", "Sr", "Sr", "Sr", "Sr", "Sr", "Sr", "Sr", "Sr", "Sr", "Sr", "Sr", "Sr", "Sr", "Sr", "Sr", "Sr", "Sr", "Sr", "Sr", "Sr", "Sr"], "positions_angstrom": [[-7.639, -9.57, 5.525], [-1.496, -6.454, 5.525], [-6.569, -6.454, 5.525], [-0.427, -3.338, 5.525], [-5.499, -3.338, 5.525], [-10.572, -3.338, 5.525], [-3.636, -12.686, 5.525], [-8.709, -12.686, 5.525], [-2.566, -9.57, 5.525], [-5.105, -10.44, 5.5], [-10.178, -10.44, 5.5], [-4.035, -7.324, 5.5], [-9.108, -7.324, 5.5], [-2.966, -4.208, 5.5], [-8.038, -4.208, 5.5], [-1.896, -1.092, 5.5], [-6.175, -13.556, 5.5], [-0.033, -10.44, 5.5], [-7.65, -11.308, 6.014], [-1.508, -8.192, 6.014], [-6.58, -8.192, 6.014], [-0.438, -5.076, 6.014], [-5.51, -5.076, 6.014], [-10.583, -5.076, 6.014], [-4.441, -1.96, 6.014], [-8.72, -14.424, 6.014], [-2.578, -11.308, 6.014], [-6.485, -11.708, 7.512], [-0.342, -8.592, 7.512], [-5.415, -8.592, 7.512], [-10.487, -8.592, 7.512], [-4.345, -5.476, 7.512], [-9.418, -5.476, 7.512], [-3.275, -2.36, 7.512], [-8.348, -2.36, 7.512], [-1.412, -11.708, 7.512], [-8.023, -9.438, 7.958], [-1.88, -6.322, 7.958], [-6.953, -6.322, 7.958], [-0.81, -3.206, 7.958], [-5.883, -3.206, 7.958], [-10.956, -3.206, 7.958], [-4.02, -12.554, 7.958], [-9.092, -12.554, 7.958], [-2.95, -9.438, 7.958], [-5.469, -10.314, 8.277], [-10.542, -10.314, 8.277], [-4.399, -7.198, 8.277], [-9.472, -7.198, 8.277], [-3.33, -4.082, 8.277], [-8.402, -4.082, 8.277], [-2.26, -0.966, 8.277], [-6.539, -13.43, 8.277], [-0.397, -10.314, 8.277], [-4.412, -10.676, 9.856], [-9.474, -10.683, 9.855], [-3.344, -7.557, 9.848], [-8.398, -7.565, 9.865], [-2.28, -4.442, 9.84], [-7.337, -4.447, 9.865], [-1.205, -1.328, 9.844], [-5.48, -13.795, 9.867], [0.66, -10.678, 9.85], [-6.928, -11.56, 10.169], [-0.776, -8.439, 10.128], [-5.856, -8.438, 10.171], [0.296, -5.325, 10.119], [-4.794, -5.319, 10.166], [-9.848, -5.331, 10.119], [-3.723, -2.202, 10.168], [-7.994, -14.68, 10.164], [-1.856, -11.556, 10.159], [-4.441, -12.413, 10.614], [-9.511, -12.422, 10.604], [-3.368, -9.28, 10.605], [-8.431, -9.293, 10.611], [-2.307, -6.179, 10.588], [-7.367, -6.184, 10.616], [-1.233, -3.056, 10.584], [-6.298, -3.059, 10.612], [0.628, -12.419, 10.599], [-7.324, -9.68, 12.112], [-1.156, -6.559, 12.059], [-6.255, -6.561, 12.115], [-0.089, -3.455, 12.04], [-5.176, -3.44, 12.106], [-10.258, -3.468, 12.083], [-3.32, -12.785, 12.116], [-8.416, -12.806, 12.1], [-2.246, -9.658, 12.082], [-4.766, -10.544, 12.53], [-9.875, -10.556, 12.546], [-3.701, -7.408, 12.558], [-8.821, -7.421, 12.615], [-2.616, -4.323, 12.484], [-7.732, -4.314, 12.581], [-1.568, -1.223, 12.535], [-5.869, -13.648, 12.59], [0.252, -10.579, 12.532], [-7.382, -11.429, 12.694], [-1.175, -8.286, 12.606], [-6.295, -8.294, 12.707], [-0.094, -5.19, 12.582], [-5.193, -5.164, 12.703], [-10.256, -5.201, 12.573], [-4.135, -2.063, 12.716], [-8.429, -14.555, 12.691], [-2.284, -11.382, 12.678], [-3.358, -4.006, 15.686], [-10.441, -4.499, 15.31], [-6.821, -2.72, 15.995], [-1.996, -9.145, 15.181], [-11.082, -8.806, 15.403], [-6.062, -6.585, 15.16], [-2.965, -12.718, 15.168], [-8.866, -13.006, 15.176], [-6.831, -10.036, 15.176], [-5.096, -4.857, 19.137], [-1.402, -2.478, 18.908], [-9.0, -3.101, 19.168], [-4.68, -9.019, 18.739], [-1.206, -6.626, 19.017], [-8.658, -7.223, 18.639], [-4.478, -13.126, 19.008], [-0.72, -10.827, 18.769], [-8.41, -11.386, 18.94], [-7.354, -5.206, 22.448], [-3.704, -2.782, 22.448], [-0.054, -0.359, 22.448], [-7.09, -9.36, 22.448], [-3.44, -6.937, 22.448], [0.21, -4.513, 22.448], [-6.826, -13.515, 22.448], [-3.176, -11.091, 22.448], [0.475, -8.668, 22.448], [-2.311, -4.744, 25.95], [-9.876, -5.436, 25.95], [-6.226, -3.013, 25.95], [-2.047, -8.899, 25.95], [-9.612, -9.591, 25.95], [-5.962, -7.168, 25.95], [-1.782, -13.053, 25.95], [-9.347, -13.746, 25.95], [-5.697, -11.322, 25.95]]}, "work_of_adhesion_is_capped": "The calculated work to part is larger than the metal's own work of cohesion, so the work of adhesion is the latter. The work to part is the interface's, and a margin of under about 0.1 J/m² doesn't settle which would break first.", "notes_on_the_results": {"warnings": ["The first layer's atoms have moved sideways against one another by 0.7 Å in rms, so that layer has turned or rearranged under the rest of the film, and the results are for that structure. In PET-MAD this placing takes 1.28 J/m² to part, against a median of 1.28 for all 16."]}, "run_times": ["search of a film's placings with PET-MAD (144 atoms): 190 s on 16 vCPUs (AMD EPYC).", "r²SCAN+rVV10 relaxation of a slab, 5 runs (36 to 144 atoms): 38 to 288 s each on 16 vCPUs (AMD EPYC)."]}